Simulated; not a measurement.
{"formula": "Sr2FeO3F", "space_group": "P4/nmm", "property": "vacancy", "of": {"defect": "Fe vacancy", "charge": 0}, "method": {"name": "r²SCAN+U (U = 2.5 eV on Fe) supercell, relaxed in a fixed cell", "program": "dft", "known_error": ""}, "notes": ["It is in an antiferromagnetic supercell of 112 atoms that repeats every 10.9 Å.", "With a U, the energy of elemental Fe has a shift that is fitted to measured formation enthalpies.", "In the compound the chemical potential of Fe is at most its element's, and wherever it is lower, the vacancy costs less by as much.", "Only the neutral defect was calculated, though in a crystal with a gap a charged one may cost less.", "The remaining notes are on the crystal's structure and ground state.", "In our tests on oxides, the gap in r²SCAN with a U missed measured ones by 0.5 eV on average, and was about as often too wide as too narrow.", "r²SCAN+U can choose the wrong magnetic order, or give one to a crystal that really has none."], "values": {"formation_energy_with_its_atom_put_in_its_element_eV": 5.63, "element_as": "Fe's fitted energy", "change_of_net_moment_muB": 2.0}, "structure": {"origin_choice": 2, "cell": {"a": 3.865, "c": 13.154}, "sites": [["Sr", "2c", 0.25, 0.25, 0.1045], ["Sr", "2c", 0.25, 0.25, 0.3771], ["Fe", "2c", 0.25, 0.25, 0.7719], ["O", "2c", 0.25, 0.25, 0.9174], ["O", "4f", 0.75, 0.25, 0.2544], ["F", "2c", 0.25, 0.25, 0.5658]], "relaxed_in": "r²SCAN+U (U = 2.5 eV on Fe)", "starting_structure": "a measured one from the Crystallography Open Database"}, "ground_state": {"method": "r²SCAN+U", "program": "dft", "energy_above_hull_meV_per_atom": 3, "magnetic_order": "antiferromagnetic"}, "notes_on_the_results": {"notes": ["Relaxing moves the nearest atoms: 5 O by 0.19 Å outwards on average.", "The crystal's gap in r²SCAN+U is 2.79 eV, and the vacancy leaves 3.0 empty states in it, about 0.8 eV above the valence band, and 9.0 empty states in it, about 2.2 eV above the valence band. Further empty levels lie down to about 0.3 eV under the conduction band.", "If Fe's charge in the crystal is +3, as was assumed, its vacancy leaves three holes. A U can hold them on single atoms, so relaxations were started with them on chosen atoms, and with none chosen. In the lowest, they go partly to 3 Fe at 3.9 Å from the empty site. The moment within those atoms' spheres is 3.1 μB, against 3.8 in the crystal. Of the three starts, one ended in that state. The start on 2 Fe at 3.9 Å and 1 Fe at 5.5 Å ended with them partly on 2 Fe at 3.9 Å, 0.10 eV higher. The start with none chosen ended with them on no single atom with a U, 0.14 eV higher. No start put a lone hole on a single anion. Other placements may be lower.", "A learned potential (PET-OMat) gave DFT its first guess, and found no other low minimum by pushing the atoms around this vacancy. Four further starting structures for DFT had a new bond between two of the vacancy's anions, or one anion moved into the empty site. Those gave no clearly lower form. Also relaxed: the same site from a starting structure with bonded anions, 1.57 eV higher (its largest move is O's 1.20 Å, its shortest new contact is O–O at 1.51 Å and its highest filled level lies about 0.4 eV above the valence band)."]}, "run_times": {"this_property": ["The learned potential PET-OMat, relaxations of a supercell with a vacancy (111 atoms, 1 defect position): 2.1 min on 16 vCPUs (AMD EPYC).", "r²SCAN+U relaxation in a fixed cell, 17 runs (4 k-points, spin-polarised): from 79 s (112 atoms, 6 steps) to 8.9 min (111 atoms, 23 steps) on 16 vCPUs (AMD EPYC), summing to 71 min.", "r²SCAN+U single point (28 atoms, 16 k-points, spin-polarised): 18 s on 4 vCPUs (AMD EPYC).", "r²SCAN+U single point, 3 runs (spin-polarised): from 16 s (28 atoms, 72 k-points) to 3.8 min (111 atoms, 18 k-points) on 16 vCPUs (AMD EPYC), summing to 7.6 min.", "Together these used 22 vCPU-hours.", "Its runs, timed or not, include those on the perfect crystal, but not any shared ones behind its element's energy."]}}